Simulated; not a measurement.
{"formula": "ZnGa7", "space_group": "Fm-3m", "property": "optical response and colour of a metal", "method": {"name": "r²SCAN", "program": "dft", "known_error": "In our tests on 21 metals, its reflectance near 633 nm missed the measured one by 4 percentage points in the median, but by 19 to 28 in copper, TiN and AuAl₂, and in an earlier test by 38 in VN."}, "notes": ["The spectrum is that of independent particles, without local fields or spin–orbit coupling. The free electrons' damping isn't calculated, but taken as 0.1 eV. The transitions between bands are smeared by 0.1 eV, and their lifetimes, which would smooth peaks and dips, are left out.", "A reflectance is a flat surface's at normal incidence, and the colour is that of its mirror reflection in daylight. They and ε are means over polarisations. The film is free-standing and has that mean ε, and the sunlight is AM1.5G. The sphere is far smaller than the wavelength, and a value for a range is a mean over photon energy.", "The lowest plasmon is taken as the first energy at which ε₁ rises through zero with an ε₂ under 2, or under 5 if that zero is sharp. The strongest peak of energy loss can lie far higher. Over 8 eV ε₁ often grazes zero, so the plasmon can be many eV wide, and another zero could have counted. Its energy hasn't been tested against measurement."], "values": {"unscreened_plasma_energy_of_free_electrons_eV": 11.24, "lowest_plasmon_eV": 13.74, "interband_onset_eV": null, "reflectance_percent": {"450 nm": 94, "550 nm": 94, "633 nm": 94, "650 nm": 94}, "permittivity_at_633_nm": {"ε1": -63, "ε2": 17}, "interband_ε2": {"0.5 eV": 139, "0.75 eV": 119, "1 eV": 80, "1.25 eV": 88, "1.5 eV": 46, "2 eV": 15, "3 eV": 4.1, "5 eV": 0.86}, "plasmonic_quality_−ε1/ε2_at_633_nm": 3.6, "colour_CIELAB": {"L*": 98, "a*": 0, "b*": 0, "C*": 0}, "sunlight_absorbed_by_an_opaque_piece_percent": 7, "daylight_through_a_10_nm_film_percent": 8, "absorption_of_a_small_sphere_in_water_um2_per_um3": {"400 to 700 nm": 1.7, "700 to 1350 nm": 0.57}, "mean_interband_ε2_from_800_to_2500_nm": 90}, "structure": {"cell": {"a": 8.222}, "sites": [["Zn", "4a", 0, 0, 0], ["Ga", "4b", 0.5, 0.5, 0.5], ["Ga", "24d", 0, 0.25, 0.25]], "relaxed_in": "r²SCAN", "starting_structure": "a calculated one from the Alexandria database"}, "ground_state": {"method": "r²SCAN", "program": "dft", "energy_above_hull_meV_per_atom": 135, "magnetic_order": "none"}, "notes_on_the_results": {"notes": ["With the transitions between bands, the lowest plasmon lies at 13.74 eV, where the mean ε₁ rises through zero and ε₂, with the free electrons' part, is 0.12.", "The mean ε₂ of the transitions between bands is already over 1 at 0.3 eV, the lowest energy that is looked at, so no onset is given. But it falls under 1 higher up. Counting only energies below 5 eV, it stays there longest from 4.78 eV, and that stretch lasts up to 18 eV, as far as is looked. A clear window, in which it stays under 1 just above the plasmon, is looked for only where the plasmon lies under 5 eV.", "The absorption of a small sphere of it in water has no strong, clear peak between 0.5 and 5 eV, but rises to 18 μm² per μm³ by 5 eV. The sphere's plasmon needs ε₁ near −3.5 and a small ε₂."]}, "run_times": {"this_property": ["r²SCAN single point with independent-particle optics (8 atoms, 432 k-points, 97 bands, k·p interpolation between the k-points): 53 s on 4 vCPUs (AMD EPYC)."]}}